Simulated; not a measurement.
{"property": "formation energy and charge levels of a defect in a 2D semiconductor or insulator", "host": "monolayer ZrS₂ (1T)", "formula": "ZrS2", "defect": "Pt on a site of S", "symbol": "Pt_S", "series": ["Atoms on a site of S, in monolayer ZrS₂, with what is put in changing", "Monolayers with Pt on the site of an anion, with the host changing"], "method": "Plane-wave PAW DFT in our DFT code, on a free-standing monolayer that repeats only in its plane, with no symmetry and no vibrations. r²SCAN+rVV10 made 61 rough relaxations in a cell of 36 sites at one k-point, from different sites, remade bonds, random moves and net spins, and from the lowest neutral shapes among 120 relaxations in a learned potential. The search had no starts from the learned potential PET-MAD. In 3,051 other cases its starts gave a neutral form over 0.1 eV (4% of a typical gap) below the other first starts' in 1.0%, and such a form of another defect in 2.4%. That test covered only neutral states. r²SCAN+rVV10 relaxed the lowest few at each charge in the main cell of 108 sites at Γ, and HSE06, which has no dispersion here, relaxed the lowest few of those, and each charge's shape at the next. r²SCAN+rVV10 also tried HSE06's lowest. rev-vdW-DF2 relaxed only r²SCAN+rVV10's lowest, or failing that HSE06's. Each of these three functionals has its own lattice, which is held. Forces were brought under 0.025 eV/Å. The charges from −2 to +2 were tried. The screened hybrid is a single point on HSE06's structure. It is r²SCAN with a share of exact exchange that follows the sheet's calculated screening, from 9% at short range to 100% at long range. Spin–orbit coupling is only in the values that name it, which are single points with any moment along the normal. Each listed charge's lowest state in the main cell was tested by our DFT code's search for lower electronic states. A charged cell is corrected to a lone defect by our own form of the dielectric-slab correction (after Komsa and others, Phys. Rev. X 4, 031044), with r²SCAN+rVV10's static polarisabilities and the far atoms' potentials.", "lab_check_and_known_error": "This kind missed its lab check for levels, sites and ionisation energies, and passed it for the type of doping. The levels were measured by tunnelling in Mo and W dichalcogenides on substrates, while these sheets are free, and are themselves uncertain by 0.1 to 0.35 eV. With spin–orbit shifts added, HSE06's one-electron levels missed 21 measured depths by 0.30 eV on average (14% of the gap, against a mark of 10%), mostly by being shallower, and ordered 87% of clearly different pairs rightly. Its charge transition levels missed 12 by 0.29 eV (15%), the screened hybrid's by 0.27 (14%), and both ordered only 55% rightly. HSE06 had the measured type of doping in 24 of 26 cases, and the site, shape or spin in 10 of 14, some of them measured on thicker crystals, and two hosts' ionisation energies missed by 3% on average. Before doubtful measurements were set aside those were 25 of 29, 10 of 15 and, for three hosts, 6%. No formation energy was checked against a measurement. In r²SCAN+rVV10, and mostly in Mo and W dichalcogenides, a cell about twice as large moved formation energies and levels by 0.02 eV on average (under 1% of the mean energy or gap), though a shallow carrier's can move by 0.2. In that functional VASP repeated 49 formation energies to 0.02 eV on average (0.7% of their mean size), and 99 levels to under 0.01 eV (0.3% of the gap). In 59 cases from across this kind, a search with three times the starts found an HSE06 state that was over 0.1 eV lower (4% of a typical gap) at 10 of 195 charges, by up to 0.85 eV, though at none in a Mo or W dichalcogenide.", "definitions": "A defect counts as named while its guests stay near their sites and no other atom leaves its own by most of a bond. Other defects of the same atoms, such as swaps, weren't searched in full. Charge transition levels are thermodynamic, between the lowest shapes and spins found at each charge, and include the weakly screened energy of charging a sheet in vacuum. Of the band gaps, only the screened hybrid's and G₀W₀'s have that energy too, so a level just beyond another method's edge (a negative depth) can be inside a free sheet's gap. The screened hybrid's depths can be a few tenths of an eV too large, as its gap is mostly wider than G₀W₀'s and lacks spin–orbit coupling. A substrate or a dielectric would narrow the gap, and make donors and acceptors shallower. A carrier spreads over the cell if its mean weight on the outer half of the atoms is over 60% of that on all. A charge that is only such a carrier isn't counted, and a method that doesn't hold a charge has no value for its levels. A defect that is positive at mid-gap acts as a donor, and one that is negative as an acceptor, while a neutral one may still be a deep trap. There two charges are given where a level lies within 0.1 eV, and a neutral defect's spread carrier counts as given up. The screening length is 2π times the in-plane polarisability. One-electron levels are Kohn–Sham eigenvalues above that method's valence band, aligned by the far atoms with no charge correction. They're among the ten bands on either side of the last filled one, less those that spread over the cell. Without spin or spin–orbit coupling each holds two electrons. HSE06's solid reservoirs have r²SCAN+rVV10's cells, which are scaled to its own minimum unless they hold layers, chains or molecules. In a limit that is rich in one of the host's elements, the monolayer sets the other's, and no further compound is considered. A method in which the monolayer is unstable against its elements has no such limits. Heights count from the bent sheet, and nearest atoms are in Å from the defect's middle, with z along the normal. Moments are Hirshfeld's. A small v is a vacancy.", "notes": ["HSE06 suits metals poorly, so its formation energies that rest on metallic Pt are less sure, though the levels don't rest on that. In HSE06, r²SCAN+rVV10 and rev-vdW-DF2 that metal has a cohesion of about 4.9, 6.1 and 5.9 eV an atom.", "Pt_S(+2) fits the model of its charge poorly, so its correction is less sure.", "At the charge -1, r²SCAN+rVV10 didn't hold a further electron at the defect.", "At the charge -2, r²SCAN+rVV10 didn't hold a further electron at the defect."], "host_values": {"lattice_constants_Å": {"HSE06": [3.678], "r²SCAN+rVV10": [3.678], "rev-vdW-DF2": [3.664]}, "bonds_in_HSE06_Å": {"Zr–S": [2.56]}, "band_gap_eV": {"HSE06": 2.05, "screened hybrid": 2.86, "r²SCAN+rVV10": 1.54, "rev-vdW-DF2": 1.14, "r²SCAN+rVV10 with spin–orbit coupling": 1.49, "G₀W₀ from r²SCAN, on HSE06's structure": 2.77}, "valence_band_from_the_vacuum_eV": {"HSE06": -7.11, "screened hybrid": -7.51, "r²SCAN+rVV10": -6.8, "rev-vdW-DF2": -6.59, "r²SCAN+rVV10 with spin–orbit coupling": -6.76}, "static_screening_length_in_r²SCAN+rVV10_Å": 122.3, "carriers_trapped_by_the_perfect_sheet": {"about": "In the same cells and methods, the sheet with no defect was searched for a pair of holes or of electrons that traps itself, from joined atoms and broken bonds, and in HSE06 for a single carrier, from a few distortions. A positive depth means that they are lower trapped than in the band, and a negative one that the state is metastable. No barrier to trapping was calculated, and none of this was checked against a measurement.", "states": [{"carriers": "two holes", "structure_in_HSE06": "Of the host's atoms, these have drawn together: S–S from 3.68 to 2.08 Å. Of the host's atoms, these have drawn apart: S–Zr from 2.56 to 3.67 Å (×2). The sheet bends by 0.3 Å across the cell.", "transition": "(+2/0)", "above_the_valence_band_eV": {"HSE06": -0.04, "screened hybrid": 0.24, "r²SCAN+rVV10": -0.44}}]}, "formation_energy_eV_per_formula_unit": {"HSE06": -5.29, "r²SCAN+rVV10": -5.19, "rev-vdW-DF2": -4.7}}, "formation_energy_when_neutral_eV": {"from fcc Pt and α-S": {"HSE06": 2.27, "r²SCAN+rVV10": 2.61, "rev-vdW-DF2": 2.26}, "on the two limits": "They are lower bounds, since a guest's own compounds with the host's elements may form first, which can raise them by several eV.", "Zr-rich, with Pt from fcc Pt": {"HSE06": -0.38, "r²SCAN+rVV10": 0.01, "rev-vdW-DF2": -0.09}, "S-rich, with Pt from fcc Pt": {"HSE06": 2.27, "r²SCAN+rVV10": 2.61, "rev-vdW-DF2": 2.26}}, "charge_with_the_Fermi_level_at_mid_gap": {"HSE06": "0", "screened hybrid": "0", "r²SCAN+rVV10": "0", "rev-vdW-DF2": "0"}, "charges_stable_within_the_gap": {"HSE06": [2, 0], "screened hybrid": [2, 0]}, "charge_transition_levels": [{"transition": "(+2/+1)", "caution": "Some of these results are doubtful; see the notes after them.", "from_the_vacuum_eV": {"HSE06": -6.2, "screened hybrid": -6.38, "r²SCAN+rVV10": -6.4, "r²SCAN+rVV10 with spin–orbit coupling": -6.38}, "above_the_valence_band_eV": {"HSE06": 0.91, "screened hybrid": 1.13, "r²SCAN+rVV10": 0.4, "r²SCAN+rVV10 with spin–orbit coupling": 0.38}, "below_the_conduction_band_eV": {"HSE06": 1.15, "screened hybrid": 1.73, "r²SCAN+rVV10": 1.13, "r²SCAN+rVV10 with spin–orbit coupling": 1.12}, "notes_on_the_results": {"caution": ["At the charge +1 the carrier is lower when spread over the cell in r²SCAN+rVV10, where a higher state that holds it is counted. At the charge +2 the same atoms were 0.6 eV lower as another defect, in r²SCAN+rVV10's rough search, though against the neutral state the counted one then gained most of that in the main cell. In HSE06 the charge +1 is never the lowest (negative U)."]}}, {"transition": "(+1/0)", "caution": "Some of these results are doubtful; see the notes after them.", "from_the_vacuum_eV": {"HSE06": -7.09, "screened hybrid": -7.18, "r²SCAN+rVV10": -7.15, "r²SCAN+rVV10 with spin–orbit coupling": -7.11}, "above_the_valence_band_eV": {"HSE06": 0.02, "screened hybrid": 0.33, "r²SCAN+rVV10": -0.35, "r²SCAN+rVV10 with spin–orbit coupling": -0.35}, "below_the_conduction_band_eV": {"HSE06": 2.03, "screened hybrid": 2.53, "r²SCAN+rVV10": 1.89, "r²SCAN+rVV10 with spin–orbit coupling": 1.84}, "notes_on_the_results": {"caution": ["In HSE06 and the screened hybrid the perfect sheet's own level for trapped holes is deeper than this one or within 0.2 eV of it, so in this step the defect holds them little better, if at all. At the charge +1 the carrier is lower when spread over the cell in r²SCAN+rVV10, where a higher state that holds it is counted. In HSE06 the charge +1 is never the lowest (negative U)."]}}, {"transition": "(+2/0)", "caution": "Some of these results are doubtful; see the notes after them.", "from_the_vacuum_eV": {"HSE06": -6.64, "screened hybrid": -6.78, "r²SCAN+rVV10": -6.77, "rev-vdW-DF2": -6.77, "r²SCAN+rVV10 with spin–orbit coupling": -6.74}, "above_the_valence_band_eV": {"HSE06": 0.46, "screened hybrid": 0.73, "r²SCAN+rVV10": 0.03, "rev-vdW-DF2": -0.17, "r²SCAN+rVV10 with spin–orbit coupling": 0.01}, "below_the_conduction_band_eV": {"HSE06": 1.59, "screened hybrid": 2.13, "r²SCAN+rVV10": 1.51, "rev-vdW-DF2": 1.31, "r²SCAN+rVV10 with spin–orbit coupling": 1.48}, "notes_on_the_results": {"caution": ["At the charge +2 the same atoms were 0.6 eV lower as another defect, in r²SCAN+rVV10's rough search, though against the neutral state the counted one then gained most of that in the main cell."]}}], "agreement_of_the_methods": "HSE06, r²SCAN+rVV10 and rev-vdW-DF2 agree on the sign of the formation energy from the elements, and span 0.35 eV, or 13% of the largest. HSE06, screened hybrid, r²SCAN+rVV10 and rev-vdW-DF2 agree on its charge at mid-gap. From the vacuum, the 3 functionals' (+2/+1) levels span 0.20 eV, or 10% of HSE06's gap. From the vacuum, the 3 functionals' (+1/0) levels span 0.09 eV, or 4% of HSE06's gap. From the vacuum, the 4 functionals' (+2/0) levels span 0.14 eV, or 7% of HSE06's gap.", "states": [{"charge": 2, "method": "HSE06", "net_spin_μB": 0, "structure": "One S lies 0.26 Å outwards and 1.33 Å sideways from a site of S, with 1 Pt at 2.38 Å and 2 Zr at 2.47 and 2.70 Å. From it, that site's other neighbours are 1 Zr at 4.03 Å. One S lies 0.27 Å outwards and 1.33 Å sideways from a site of S, with 1 Pt at 2.38 Å and 2 Zr at 2.47 and 2.70 Å. From it, that site's other neighbours are 1 Zr at 4.04 Å. One Pt lies 0.17 Å outwards and 0.27 Å sideways from a site of S, with 2 S at 2.38 Å and 3 Zr at 2.67 and 2.92 (×2) Å. The sheet bends by 0.5 Å across the cell.", "Bader_charges_e": ["S -0.88", "S -0.88", "Pt -0.36"], "one_electron_levels_in_the_gap_eV": {"HSE06": [], "r²SCAN+rVV10 with spin–orbit coupling": []}, "charge_correction_eV": 1.78, "nearest_atoms": ["S 1.10 2.11 1.44", "S -1.27 -2.01 1.45", "Pt -0.10 0.06 1.27", "Zr 0.14 -2.19 -0.58", "Zr 1.96 0.97 -0.58", "Zr -3.54 -2.02 -0.01", "Zr -0.02 4.07 -0.03", "Zr -1.83 1.05 -0.52", "Zr -1.71 -5.67 -0.20", "Zr 4.05 4.31 -0.21", "S -1.98 3.04 1.15", "S -3.62 0.19 1.16", "S -3.49 -4.26 -1.27", "S 1.94 5.14 -1.29", "S 1.92 -3.15 1.03", "S 3.69 -0.10 1.03", "S 0.05 2.16 -1.82", "S -1.86 -1.14 -1.80", "S 3.81 6.15 1.49", "S -3.42 -6.38 1.50", "S 5.56 3.06 1.33", "S 0.13 -6.36 1.33", "S 0.05 6.16 1.43", "S -5.31 -3.13 1.46", "S 0.01 -4.42 -1.62", "S 3.83 2.19 -1.63", "S 1.98 -1.15 -1.91"]}, {"charge": 1, "method": "HSE06", "net_spin_μB": 1, "structure": "One Pt lies 0.14 Å outwards and 0.74 Å sideways from a site of S, with 1 S at 2.51 Å and 3 Zr at 2.63, 2.69 and 3.29 Å. The sheet bends by 0.4 Å across the cell.", "largest_moments_μB": ["Pt 0.50", "S 0.15", "Zr 0.10"], "Bader_charges_e": ["Pt -0.60"], "one_electron_levels_in_the_gap_eV": {"HSE06": ["0.11: up, filled, 51% on S, 30% on Pt, 18% on Zr", "1.52: down, empty, 41% on Pt, 31% on S, 27% on Zr"], "r²SCAN+rVV10 with spin–orbit coupling": ["0.72: empty"]}, "charge_correction_eV": 0.47, "nearest_atoms": ["Pt 0.00 0.00 1.29", "S 1.25 2.17 1.11", "Zr 1.54 0.41 -0.80", "Zr -2.15 0.47 -0.25", "Zr -0.31 -2.87 -0.29", "S 3.20 -0.62 0.99", "S -2.17 2.57 1.21", "S -2.06 -3.72 1.34", "S -3.89 -0.58 1.30", "S -0.45 1.55 -1.89", "S 1.52 -3.71 1.23", "S -2.16 -1.71 -1.57", "S 1.48 -1.86 -1.84"], "next_states_found": [{"higher_by_eV": {"HSE06": 0.56}, "net_spin_μB": 1, "structure": "One S lies 0.28 Å outwards and 1.32 Å sideways from a site of S, with 1 Pt at 2.38 Å and 2 Zr at 2.47 and 2.70 Å. From it, that site's other neighbours are 1 Zr at 4.08 Å. One S lies 0.28 Å outwards and 1.33 Å sideways from a site of S, with 1 Pt at 2.38 Å and 2 Zr at 2.47 and 2.70 Å. From it, that site's other neighbours are 1 Zr at 4.08 Å. One Pt lies 0.17 Å outwards and 0.28 Å sideways from a site of S, with 2 S at 2.38 Å and 3 Zr at 2.66 and 2.92 (×2) Å. The sheet bends by 0.4 Å across the cell."}]}, {"charge": 0, "method": "HSE06", "net_spin_μB": 0, "structure": "One Pt lies 0.11 Å outwards from a site of S, with 3 Zr at 2.65 Å.", "Bader_charges_e": ["Pt -0.93"], "one_electron_levels_in_the_gap_eV": {"HSE06": [], "r²SCAN+rVV10 with spin–orbit coupling": []}, "nearest_atoms": ["Pt 0.00 0.00 1.42", "Zr 0.00 -2.10 -0.18", "Zr 1.82 1.05 -0.19", "Zr -1.82 1.05 -0.19", "S -1.81 3.13 1.33", "S 1.81 3.13 1.33", "S 1.81 -3.13 1.33", "S -1.81 -3.13 1.33", "S -3.62 0.00 1.33", "S 3.62 0.00 1.33", "S 0.00 2.16 -1.60", "S 1.87 -1.08 -1.60", "S -1.87 -1.08 -1.60"]}], "run_times": ["r²SCAN+rVV10 single point in our DFT code (36 atoms): 11 s on 4 vCPUs (AMD EPYC).", "r²SCAN+rVV10 rough relaxations of the search, up to eight in turn, in our DFT code, 15 runs (36 atoms): 24 to 536 s each on 4 vCPUs (AMD EPYC 9755).", "relaxations with a learned potential, and not DFT (36 atoms): 8 s on one shared H100.", "r²SCAN+rVV10 single point in our DFT code, 5 runs (108 atoms): 44 to 246 s each on 16 vCPUs (AMD EPYC, AMD EPYC 9755, Intel Xeon 6975P-C).", "r²SCAN+rVV10 relaxation in our DFT code, 9 runs (108 atoms): 151 to 586 s each on 16 vCPUs (AMD EPYC 9755, Intel Xeon 6975P-C).", "HSE06 single point in our DFT code (108 atoms): 15 s on one H200.", "HSE06 relaxation in our DFT code, 8 runs (108 atoms): 13 to 36 s each on one H100.", "HSE06 search for a lower electronic state in our DFT code, 3 runs (108 atoms): 30 to 82 s each on one H100.", "r²SCAN+rVV10 search for a lower electronic state in our DFT code, 3 runs (108 atoms): 409 to 473 s each on 16 vCPUs (AMD EPYC 9755).", "screened hybrid single point in our DFT code (108 atoms): 37 s on one H200.", "screened hybrid single point with a search for a lower electronic state in our DFT code, 3 runs (108 atoms): 56 to 120 s each on one H100.", "rev-vdW-DF2 single point in our DFT code (108 atoms): 21 s on 16 vCPUs (AMD EPYC).", "rev-vdW-DF2 relaxation with a search for a lower electronic state in our DFT code, 3 runs (108 atoms): 102 to 321 s each on 16 vCPUs (AMD EPYC 9755, Intel Xeon 6975P-C).", "r²SCAN+rVV10 spin–orbit single point in our DFT code (108 atoms): 15 s on one H200.", "r²SCAN+rVV10 spin–orbit single point with a search for a lower electronic state in our DFT code, 3 runs (108 atoms): 22 to 34 s each on one H100."]}